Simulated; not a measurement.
{"formula": "Sr2ZnN2", "space_group": "I4/mmm", "property": "Seebeck coefficient against doping and temperature", "of": {"carriers": "electrons"}, "method": {"name": "Boltzmann equation at a constant relaxation time, on r²SCAN's bands with spin–orbit coupling", "program": "The DFT code and BoltzTraP2 26.3.1"}, "notes": ["BoltzTraP2 interpolated the bands from 273 k-points that symmetry leaves distinct, and misses further points near the edges by about 1 meV.", "Each mass is that of one parabolic band with as many electrons and the same conductivity or Seebeck coefficient. Those are of the electrons alone, and count the undoped crystal's own among them.", "The values without an axis are for grains of all orientations side by side.", "While one sign of carrier conducts, the coefficient depends on how the relaxation time changes with energy, and not on its length. The second set of values has scattering in proportion to the density of states, which in doped crystals missed measurements by more, nearly always falling short, and sometimes had the wrong sign.", "Doping only moves the Fermi level in the static crystal's bands, which is crude at 10²¹ per cm³. Phonon drag and polarons are left out, and whether the crystal can be so doped or so heated isn't calculated.", "The remaining notes are on the crystal's structure and ground state.", "The gap in r²SCAN is typically 20 to 30% too narrow, by our tests."], "caution": "Some of these results are doubtful; see the notes after them.", "structure": {"cell": {"a": 3.853, "c": 12.773}, "sites": [["Sr", "4e", 0, 0, 0.3415], ["Zn", "2a", 0, 0, 0], ["N", "4e", 0, 0, 0.1425]], "relaxed_in": "r²SCAN", "starting_structure": "a measured one from the Crystallography Open Database"}, "values": {"net_doping_per_cm3": [1e+18, 1e+19, 1e+20, 1e+21], "seebeck_coefficient_microvolt_per_K": {"300 K": [-409, -228, -130, -85], "600 K": [-615, -422, -260, -151], "900 K": [-680, -541, -353, -196]}, "seebeck_coefficient_with_scattering_by_density_of_states_microvolt_per_K": {"300 K": [-324, -140, -8, 23], "600 K": [-452, -258, -87, -2], "900 K": [-539, -358, -172, -47]}, "seebeck_coefficient_by_axis_microvolt_per_K": {"a": {"300 K": [-400, -218, -125, -97], "600 K": [-612, -420, -262, -154], "900 K": [-598, -538, -352, -193]}, "c": {"300 K": [-416, -235, -133, -78], "600 K": [-618, -424, -259, -149], "900 K": [-735, -542, -354, -197]}}, "conductivity_over_relaxation_time_1e18_per_ohm_m_s": {"300 K": [0.068, 0.66, 5.4, 33], "600 K": [0.046, 0.46, 4.1, 30], "900 K": [0.036, 0.33, 3.1, 26]}, "conductivity_over_relaxation_time_by_axis_1e18_per_ohm_m_s": {"a": {"300 K": [0.041, 0.39, 2.9, 19], "600 K": [0.026, 0.26, 2.3, 17], "900 K": [0.021, 0.19, 1.8, 15]}, "c": {"300 K": [0.12, 1.2, 10, 61], "600 K": [0.086, 0.85, 7.7, 54], "900 K": [0.065, 0.61, 5.9, 49]}}, "undoped_seebeck_coefficient_microvolt_per_K": {"600 K": -372, "900 K": -196}, "undoped_seebeck_coefficient_with_scattering_by_density_of_states_microvolt_per_K": {"600 K": -837, "900 K": -471}, "undoped_seebeck_coefficient_by_axis_microvolt_per_K": {"a": {"600 K": 170, "900 K": 216}, "c": {"600 K": -1119, "900 K": -854}}, "undoped_conductivity_over_relaxation_time_1e18_per_ohm_m_s": {"600 K": 0.00017, "900 K": 0.013}, "undoped_conductivity_over_relaxation_time_by_axis_1e18_per_ohm_m_s": {"a": {"600 K": 0.00015, "900 K": 0.012}, "c": {"600 K": 0.00021, "900 K": 0.015}}, "undoped_carriers_of_each_sign_per_cm3": {"600 K": 2500000000000000.0, "900 K": 2.4e+17}, "fermi_level_above_the_conduction_band_bottom_eV": {"300 K": [-0.05, 0.02, 0.12, 0.25], "600 K": [-0.2, -0.08, 0.05, 0.21], "900 K": [-0.39, -0.22, -0.04, 0.17]}, "conductivity_mass_in_electron_masses": {"300 K": [0.42, 0.43, 0.52, 0.85], "600 K": [0.61, 0.62, 0.69, 0.95], "900 K": [0.86, 0.86, 0.9, 1.1]}, "seebeck_mass_in_electron_masses": {"300 K": [0.52, 0.57, 1.1, 3.0], "600 K": [1.3, 1.3, 1.7, 3.1], "900 K": [2.2, 2.2, 2.4, 3.1]}, "highest_power_factor_over_relaxation_time_1e10_W_per_m_K2_s": {"300 K": 24, "600 K": 67, "900 K": 100}, "doping_at_that_power_factor_per_cm3": {"300 K": 1e+21, "600 K": 1e+21, "900 K": 1e+21}, "seebeck_coefficient_at_that_power_factor_microvolt_per_K": {"300 K": -85, "600 K": -151, "900 K": -196}, "with_a_coefficient_of_at_least_100_microvolt_per_K": {"highest_power_factor_over_relaxation_time_1e10_W_per_m_K2_s": {"300 K": 16}, "doping_at_that_power_factor_per_cm3": {"300 K": 4e+20}, "seebeck_coefficient_at_that_power_factor_microvolt_per_K": {"300 K": -101}}, "gap_of_these_bands_eV": 1.11}, "ground_state": {"method": "r²SCAN", "program": "dft", "energy_above_hull_meV_per_atom": 0, "magnetic_order": "none"}, "notes_on_the_results": {"notes": ["The undoped crystal's own electrons and holes change the coefficient by 10 μV/K or more up to 10¹⁸ per cm³ at 900 K, and the second set's often at heavier doping and lower temperature too. Those values hang on the gap, and on giving electrons and holes the same relaxation time. r²SCAN usually makes a gap too narrow. HSE06 gives these bands a gap of 1.64 eV.", "The bands have a gap of 1.11 eV, against a gap of 1.14 eV without spin–orbit coupling.", "Within 0.3 eV of their bottom, the conduction bands have minima at Γ (one valley), at the zone-boundary point k = (0.5, 0.5, 0) (2 valleys, 0.11 eV higher) and at a point near k = (0.47, 0, 0.01) (4 valleys, 0.22 eV higher). Here k is in the reciprocal axes of the conventional cell. Valleys with a barrier of under 15 meV between them count as one.", "The undoped values hang on the gap, and the coefficient above all on the assumption that electrons and holes have the same relaxation time. At 600 K they hold only for a perfect crystal, since a real one's defects can outnumber so few carriers. At 600 K the coefficient can be tens of μV/K off, since the sums count no state over 18 kT from the Fermi level. At 300 K the gap is too wide for the sums to give them.", "The highest power factor is sought among the dopings of 10¹⁷ to 10²¹ per cm³ that give the coefficient the carriers' own sign, and leave the Fermi level within 0.5 eV of the gap. At 300, 600 and 900 K it is still rising at one of those limits. At 300 K its coefficient is under 100 μV/K in size, so the carriers' own conduction of heat would leave a poor thermoelectric."], "on_the_method": {"known_error": "In our only tests with gaps over 1 eV in r²SCAN, on three oxides and TiCoSb, whose gaps reach 2.2 eV, it fell short of all 14 measured coefficients, typically by a third."}}, "run_times": {"this_property": ["r²SCAN+SOC single point with band energies (5 atoms, 100 k-points, bands at 48 k-points): 13 s on 4 vCPUs (AMD EPYC).", "r²SCAN+SOC single point with band energies, 2 runs (5 atoms, 100 k-points): 11 s (bands at 151 k-points) and 13 s (bands at 110 k-points) on 16 vCPUs.", "BoltzTraP2, band interpolation and Boltzmann transport (5 atoms, 6 bands, 273 irreducible k-points): 3 s on 4 vCPUs (AMD EPYC).", "BoltzTraP2, band interpolation and search for valleys (5 atoms, 6 bands, 273 irreducible k-points): 3 s on 4 vCPUs (AMD EPYC).", "Together these used 7.7 vCPU-minutes."]}}